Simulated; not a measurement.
{"formula": "GeO2", "space_group": "P4_2/mnm", "property": "pair of antisites", "of": {"defect": "Ge and O on each other's sites", "ends_as": "another defect, in which an exchanged atom lies far from the site that it was given", "charge": 0}, "method": {"name": "r²SCAN supercell, relaxed in a fixed cell", "program": "dft", "known_error": "It wasn't checked against measurement; in our tests larger cells changed it by up to 0.52 eV, and may change it by more where the two atoms aren't neighbours or leave their sites."}, "notes": ["Two nearby atoms of unlike elements, from among Ge and O, were exchanged in a supercell of 96 atoms that repeats every 10.5 Å, and all atoms were relaxed in the fixed cell.", "Only the neutral defect was calculated, though in a crystal with a gap a charged one may cost less.", "The remaining notes are on the crystal's structure and ground state.", "The gap in r²SCAN is typically 20 to 30% too narrow, by our tests."], "caution": "Some of these results are doubtful; see the notes after them.", "values": {"energy_to_exchange_two_nearby_atoms_eV": 15.89}, "structure": {"cell": {"a": 4.411, "c": 2.87}, "sites": [["Ge", "2a", 0, 0, 0], ["O", "4f", 0.306, 0.306, 0]], "relaxed_in": "r²SCAN", "starting_structure": "a calculated one from the Materials Project"}, "ground_state": {"method": "r²SCAN", "program": "dft", "energy_above_hull_meV_per_atom": 0, "magnetic_order": "none"}, "notes_on_the_results": {"notes": ["The cheapest pair that stays exchanged is Ge–O (3.45 Å), whose exchange takes 15.89 eV.", "The exchanged O ends 1.1 Å and the exchanged Ge ends 1.3 Å from the site that it was given, so the energy is that of what the swap turns into, and not of a plain pair of antisites. The distances that shorten by 0.4 Å or more, to under 3.6 Å, are 2 Ge–O from 2.68 to 1.80 Å, 1 Ge–O from 3.20 to 1.86 Å, 1 Ge–O from 3.43 to 1.89 Å, 1 O–O from 1.88 to 1.45 Å, 1 Ge–O from 2.68 to 2.06 Å, 1 Ge–Ge from 3.93 to 2.78 Å and 19 more, which may include new bonds. In all, 2 O and 3 Ge move by 0.7 to 1.3 Å.", "The crystal's gap in r²SCAN is 2.51 eV, and the swap leaves 2.0 electrons in it, about 1.6 eV above the valence band. Further filled levels lie up to about 0.3 eV above the valence band.", "A learned potential (PET-OMat) gave DFT its first guess. It also pushed the atoms around this pair to look for other minima, and the lowest that it reached in that way led DFT to the form that counts. Ge–O (1.91 Å), Ge–O (1.88 Å) and Ge–O (3.35 Å) don't count, since on relaxing one of the two atoms goes back to its own site. But the exchange of Ge–O (3.35 Å) then leaves another defect, with an atom of O 0.9 Å from the nearest O site. That takes only about 9.3 eV, on the relaxation's k-points and with no further check, so the crystal may disorder more easily than its swap suggests.", "The remaining notes are on the crystal's structure and ground state.", "The crystal's relaxation began in space group Pnnm with 6 atoms in the primitive cell, and ended within 0.03 Å of the higher symmetry of space group P4_2/mnm."]}, "run_times": {"this_property": ["The learned potential PET-OMat, relaxations of a supercell with an antisite pair, 2 runs (96 atoms, 2 defect positions): 36 s to 3.9 min each on 16 vCPUs.", "r²SCAN relaxation in a fixed cell, 5 runs (96 atoms, 2×2×2 k-mesh): from 63 s (13 steps) to 3.1 min (23 steps) on 16 vCPUs (AMD EPYC), summing to 8.5 min.", "r²SCAN single point, 9 runs (96 atoms): from 33 s to 66 s (both of those: 2×2×2 k-mesh, spin-polarised) on 16 vCPUs (AMD EPYC), summing to 7.3 min.", "r²SCAN single point, 2 runs (6 atoms): 5 s (128 k-points) and 6 s (432 k-points) on 4 vCPUs (AMD EPYC).", "Together these used 5.4 vCPU-hours.", "Its runs, timed or not, include those on the perfect crystal."]}}